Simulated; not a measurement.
{"formula": "SnF2", "space_group": "C2/c", "property": "surface energy and band edges", "of": {"face": "(1 0 -1)", "termination": "F, with F at 1.08 Å beneath it as cut"}, "method": {"name": "r²SCAN on a slab, with HSE06 for the band edges that are marked so", "program": "dft", "known_error": "In our tests on ten faces, ionisation energies were on average 0.4 eV off in HSE06 and 0.8 in r²SCAN, and up to 1.1 and 1.7 too low (MgO), and seven faces' affinities 0.3 and 0.4 eV off on average, and up to 0.9 and 1.2; the surface energy is untested."}, "notes": ["The cut isn't flat, but goes round some atoms.", "The slab is bare and stoichiometric. A learned potential (PET-OMat) chose its cut and starting positions, from which r²SCAN relaxed it, with its middle held. A reconstruction may have been missed.", "The values leave out spin–orbit coupling.", "The remaining notes are on the crystal's structure and ground state.", "The gap of a halide in r²SCAN is typically 25 to 35% too narrow, by our tests."], "caution": "Some of these results are doubtful; see the notes after them.", "structure": {"cell": {"a": 13.313, "b": 4.889, "c": 13.771, "beta": 109.55}, "sites": [["Sn", "8f", 0.1178, 0.0292, 0.1859], ["Sn", "8f", 0.1273, 0.489, 0.9415], ["F", "8f", 0.0278, 0.3172, 0.5814], ["F", "8f", 0.1144, 0.2147, 0.8196], ["F", "8f", 0.1784, 0.1588, 0.0424], ["F", "8f", 0.2376, 0.2447, 0.6932]], "relaxed_in": "r²SCAN", "starting_structure": "a measured one from the Crystallography Open Database", "slab": {"atoms": 72, "thickness_A": 16.6, "surface_cell": {"a": 4.89, "b": 15.63, "gamma": 90.0}}}, "values": {"surface_energy_J_per_m2": 0.19, "ionisation_energy_eV": 5.57, "electron_affinity_eV": 2.17, "ionisation_energy_hse06_eV": 5.84, "electron_affinity_hse06_eV": 1.89, "gap_at_face_eV": 3.4, "tensile_surface_stress_averaged_over_directions_N_per_m": 0.4, "outer_atoms_move_out_from_slab_middle_A": {"F": -1.32}}, "ground_state": {"method": "r²SCAN", "program": "dft", "energy_above_hull_meV_per_atom": 0, "magnetic_order": "none"}, "notes_on_the_results": {"notes": ["Relaxing moves F atoms by up to 2.4 Å, so the values are of a face that has rearranged, and may no longer end as it was cut.", "The cut breaks 10.5 Sn–F (2.36 to 2.45 Å) bonds per nm², besides 5.2 Sn–F (2.84 Å) contacts, for the two new faces together.", "Another cut of this face gives 0.26 J/m²."]}, "run_times": {"this_property": ["The learned potential PET-OMat, first guess at the structure, which DFT may not use (24 atoms): 15 s on 4 vCPUs (AMD EPYC).", "The learned potential PET-OMat, screening and relaxations of candidate slabs, 3 runs (at most 128 atoms): from 1.7 min (1 face) to 9.3 min (15 faces) on 16 vCPUs, summing to 14 min.", "r²SCAN relaxation in a fixed cell, 8 runs (cell with vacuum): from 18 s (24 atoms, 12 k-points, 10 steps) to 3.1 min (120 atoms, 6 k-points, 7 steps) on 16 vCPUs, summing to 9.7 min.", "r²SCAN single point, 9 runs (cell with vacuum): from 6 s (24 atoms, 15 k-points) to 54 s (120 atoms, 6 k-points) on 16 vCPUs, summing to 4.6 min.", "r²SCAN single point, 5 runs: from 16 s (24 atoms, 30 k-points) to 26 s (48 atoms, 3 k-points, cell with vacuum) on 4 vCPUs (AMD EPYC), summing to 1.7 min.", "r²SCAN single point with band energies, 3 runs (cell with vacuum): from 66 s (72 atoms, 10 k-points, bands at 18 k-points) to 2.6 min (120 atoms, 6 k-points, bands at 17 k-points) on 16 vCPUs (AMD EPYC), summing to 4.8 min.", "r²SCAN single point with band energies, 2 runs (24 atoms, bands at 1 k-point): 9 s (16 k-points) and 12 s (25 k-points) on 4 vCPUs (AMD EPYC).", "HSE06 single point, 4 runs: from 14 s (24 atoms, 16 k-points) to 78 s (72 atoms, 2 k-points, cell with vacuum) on 16 vCPUs (AMD EPYC), summing to 3.5 min.", "Together these used 10 vCPU-hours.", "These runs were for 5 cuts of its faces together."]}}